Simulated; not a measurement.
{"formula": "InGa2Sb3", "space_group": "Cc", "property": "orbital make-up of the electronic states", "method": {"name": "r²SCAN+rVV10, with Löwdin's projections of the states", "program": "our DFT code", "known_error": "In our tests on 61 crystals, our DFT code and VASP agreed within 0.05 eV on a centre and 1 point on a share nine times in ten, but another choice of orbitals often changes a share by 10 to 60% of itself, and typically moves a centre by 0.1 eV, or by 0.3 for an early metal's d and 0.7 for a metal's p."}, "notes": ["Our DFT code projects the states on free atoms' orbitals, made orthogonal by Löwdin's method, and our own script averages over energy, so counts and shares are approximate.", "A shell's centre is the mean energy of the middle 80% of its filled states, over all its element's atoms, and its marks are the means around their 10% and 90% points. Its count includes its share of the bonds, so a formally empty shell has one too.", "Energies are from the valence-band top, and states are counted down to −17 eV. A shell may have gaps between its marks, so its centre is a mean and needn't be a level. Weight in a distant band can pull a mark far out, and the centre too.", "The shares of the highest filled and the lowest empty state are means over any states that are degenerate with them. Those within 0.3 eV can differ, since a flatter band nearby can outweigh that state.", "The rest of the states lies in shells that aren't named, such as most elements' outer s, or in no orbital, as between the atoms.", "These states are calculated without spin–orbit coupling, which would split In 5p and Sb 5p, and could mix or swap the make-up of the band edges.", "The remaining notes are on the crystal's structure and ground state.", "The ground state's two gaps alone don't show whether spin–orbit coupling has inverted the bands.", "With spin–orbit coupling a gap in r²SCAN+rVV10 is usually too narrow, unless the bands are inverted, so it needn't be nearer the real one than the gap without."], "caution": "Some of these results are doubtful; see the notes after them.", "values": {"filled_shells": {"In 5s": {"electrons_per_atom": 1.1, "centre_eV": -6.02, "lower_mark_eV": -10.2, "upper_mark_eV": -3.2}, "In 5p": {"electrons_per_atom": 1.9, "centre_eV": null, "lower_mark_eV": null, "upper_mark_eV": -1.1}, "Ga 4s": {"electrons_per_atom": 1.2, "centre_eV": -7.01, "lower_mark_eV": -10.7, "upper_mark_eV": -3.8}, "Ga 4p": {"electrons_per_atom": 2.0, "centre_eV": null, "lower_mark_eV": null, "upper_mark_eV": -1.3}, "Sb 5s": {"electrons_per_atom": 1.4, "centre_eV": -9.58, "lower_mark_eV": -11.0, "upper_mark_eV": -5.5}, "Sb 5p": {"electrons_per_atom": 3.4, "centre_eV": -2.87, "lower_mark_eV": -6.3, "upper_mark_eV": -1.0}}, "shares_within_0.3_eV_of_the_valence_band_top_percent": {"Sb 5p": 77, "Ga 4p": 12, "In 5p": 8, "the rest": 2}, "shares_within_0.3_eV_of_the_conduction_band_bottom_percent": {"Ga 4s": 35, "Sb 5s": 33, "In 5s": 15, "Sb 5p": 9, "Ga 4p": 4, "In 5p": 2, "the rest": 1}, "shares_of_the_highest_filled_state_percent": {"Sb 5p": 82, "Ga 4p": 10, "In 5p": 6, "the rest": 2}, "shares_of_the_lowest_empty_state_percent": {"Ga 4s": 42, "Sb 5s": 39, "In 5s": 17, "Sb 5p": 1, "Ga 4p": 1, "the rest": 1}}, "structure": {"cell": {"a": 7.64, "b": 13.249, "c": 7.629, "beta": 109.3}, "sites": [["In", "4a", 0, 0.0855, 0], ["Ga", "4a", 0.0002, 0.4168, -0.0002], ["Ga", "4a", 0.4995, 0.246, 0.9993], ["Sb", "4a", 0.3652, 0.4079, 0.1119], ["Sb", "4a", 0.3684, 0.2412, 0.6294], ["Sb", "4a", 0.3898, 0.0817, 0.1312]], "relaxed_in": "r²SCAN+rVV10", "starting_structure": "a calculated one from the Alexandria database"}, "ground_state": {"method": "r²SCAN+rVV10", "program": "our DFT code", "energy_above_hull_meV_per_atom": 7, "magnetic_order": "none"}, "notes_on_the_results": {"notes": ["Part of In 5p lies far down, among the s bands, which pull its lower mark down to −10.0 eV, and can pull its centre too, which comes out at −3.58 eV, so neither is given as a value.", "Part of Ga 4p lies far down, among the s bands, which pull its lower mark down to −9.9 eV, and can pull its centre too, which comes out at −3.89 eV, so neither is given as a value.", "At the conduction-band bottom the band is so light that few k-points lie near it, so the shares within 0.3 eV of it may be off by 10 points.", "The remaining notes are on the crystal's structure and ground state.", "In r²SCAN+rVV10, a gap as narrow as this crystal's is often half the real one, or less."]}, "run_times": {"this_property": ["Our DFT code, r²SCAN+rVV10 single point with density of states (12 atoms, 100 k-points, 648-point k-mesh for the density of states): 78 s on 16 vCPUs (AMD EPYC)."]}}